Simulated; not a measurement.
{"formula": "Pd5Pt6Zn", "space_group": "Immm", "property": "plasma frequency and Fermi velocity", "method": {"name": "r²SCAN", "program": "The DFT code and BoltzTraP2 26.3.1", "known_error": "In our tests on 28 metals, its plasma frequencies missed the measured ones by 13% in the median and were mostly too high, most of all in the magnets Fe and FeSn, at 1.7 and 2.6 times the measured."}, "notes": ["BoltzTraP2 interpolated the bands from 11197 irreducible k-points. The sums over the Fermi surface are at 300 K, without spin–orbit coupling. The plasma frequency is Drude's, unscreened. All electrons are taken to have one mean free path λ, which isn't calculated. Correlations that make electrons heavier are left out."], "structure": {"cell": {"a": 3.879, "b": 7.895, "c": 11.704}, "sites": [["Pd", "2a", 0, 0, 0], ["Pd", "4i", 0, 0, 0.3384], ["Pd", "4j", 0.5, 0, 0.1665], ["Pt", "4h", 0, 0.2478, 0.5], ["Pt", "8l", 0, 0.2514, 0.1659], ["Zn", "2d", 0.5, 0, 0.5]], "relaxed_in": "r²SCAN", "starting_structure": "a calculated one from the Alexandria database"}, "values": {"plasma_frequency_eV": 4.53, "rms_fermi_velocity_1e5_m_per_s": 2.82, "resistivity_times_mean_free_path_1e-16_ohm_m2": 8.27, "lowest_plasma_frequency_eV": 4.31, "highest_plasma_frequency_eV": 4.86, "resistivity_times_mean_free_path_along_best_axis_1e-16_ohm_m2": 7.21, "resistivity_times_mean_free_path_along_worst_axis_1e-16_ohm_m2": 9.09}, "ground_state": {"method": "r²SCAN", "program": "dft", "energy_above_hull_meV_per_atom": 7, "magnetic_order": "none"}, "notes_on_the_results": {"notes": ["The plasma frequency is 4.86 eV along a, 4.41 along c and 4.31 along b, with a root mean square of 4.53. On their own k-mesh, these sums have 1.48 states per eV and atom at the Fermi level.", "The resistivity times λ is 7.21 × 10⁻¹⁶ Ω m² along a, 8.75 along c and 9.09 along b, with a harmonic mean of 8.27."]}, "run_times": {"this_property": ["r²SCAN single point with band energies, 29 runs (12 atoms, 288 k-points): from 10 s (bands at 76 k-points) to 68 s (bands at 800 k-points) on 16 vCPUs (AMD EPYC), summing to 19 min.", "BoltzTraP2, band interpolation and Boltzmann transport, 4 runs (12 atoms, 11 bands): from 6 s (76 irreducible k-points) to 19 s (1,319 irreducible k-points) on 4 vCPUs (AMD EPYC), summing to 41 s.", "BoltzTraP2, band interpolation and Boltzmann transport, 2 runs (12 atoms, 11 bands): 2.4 min (3,789 irreducible k-points) and 7.2 min (11,197 irreducible k-points) on 32 vCPUs (AMD EPYC).", "Together these used 10 vCPU-hours."]}}